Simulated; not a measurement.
{"formula": "TlHgCoCl5", "space_group": "C2/c", "property": "band gap", "method": {"name": "HSE06, without phonons or spin–orbit coupling, but for the values that name the coupling", "program": "dft", "known_error": "In our tests on 44 magnetic insulators of 3d metals, HSE06 missed the measured gap, mostly an edge of absorption, by 0.7 eV on average, and was usually too wide."}, "notes": ["Whether the gap is direct is judged in the zone of the magnetic cell, which is twice as large as the crystal's primitive cell and folds its bands.", "Excitations within a partly filled d shell can absorb light far below this gap.", "That is with the moments along c, and is only an estimate, since a magnet's band edges may be other states in the two methods.", "The remaining notes are on the crystal's structure and ground state.", "r²SCAN+U+rVV10 can choose the wrong magnetic order, or give one to a crystal that really has none."], "caution": "The crystal's structure or ground state is in some doubt; see the notes after the results.", "values": {"band_gap_eV": 3.04, "gap_type": "direct", "least_direct_gap_eV": 3.04, "band_gap_with_spin_orbit_eV": 3.03, "sizes_of_the_largest_moments_within_atomic_spheres_μB": {"Co": 2.6}}, "structure": {"cell": {"a": 8.725, "b": 11.951, "c": 8.942, "beta": 111.71}, "sites": [["Tl", "4e", 0, 0.3579, 0.25], ["Hg", "4a", 0, 0, 0], ["Co", "4e", 0, 0.6837, 0.25], ["Cl", "4e", 0, 0.0902, 0.25], ["Cl", "8f", 0.1246, 0.2095, 0.6185], ["Cl", "8f", 0.1774, 0.4237, 0.9517]], "relaxed_in": "r²SCAN+U+rVV10 (U = 2.3 eV on Co)", "starting_structure": "a calculated one from the Alexandria database"}, "ground_state": {"method": "r²SCAN+U+rVV10", "program": "dft", "energy_above_hull_meV_per_atom": 51, "band_gap_eV": 2.34, "band_gap_with_spin_orbit_eV": 2.33, "magnetic_order": "antiferromagnetic", "kind_of_order_is_decided_in_this_method": false}, "notes_on_the_results": {"notes": ["The gap with spin–orbit coupling is HSE06's, less the 0.01 eV that the coupling takes from the gap in r²SCAN+U+rVV10 on this structure.", "The remaining notes are on the crystal's structure and ground state.", "The magnetic order is undecided, since the lowest states are too close to rank with confidence.", "The gap depends on the order: in r²SCAN+U+rVV10 and on the same k-points, another state, with a net moment of 3.0 μB per formula unit, has a gap that is 0.10 eV narrower."]}, "run_times": {"this_property": ["HSE06 single point with band energies (32 atoms, 8 k-points, bands at 4 k-points, spin-polarised): 2.1 min on 32 vCPUs (Intel Xeon)."]}}